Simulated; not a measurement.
{"formula": "LiErO2", "space_group": "I4_1/amd", "property": "orbital make-up of the electronic states", "method": {"name": "r²SCAN, with Löwdin's projections of the states", "program": "our DFT code", "known_error": "In our tests on 61 crystals, our DFT code and VASP agreed within 0.05 eV on a centre and 1 point on a share nine times in ten, but another choice of orbitals often changes a share by 10 to 60% of itself, and typically moves a centre by 0.1 eV, or by 0.3 for an early metal's d and 0.7 for a metal's p."}, "notes": ["Our DFT code projects the states on free atoms' orbitals, made orthogonal by Löwdin's method, and our own script averages over energy, so counts and shares are approximate.", "A shell's centre is the mean energy of the middle 80% of its filled states, over all its element's atoms, and its marks are the means around their 10% and 90% points. Its count includes its share of the bonds, so a formally empty shell has one too.", "What a shell has below the lowest energy that is counted, as in the 2s bands of N, O and F, is left out, so its count can be short.", "Energies are from the valence-band top, and states are counted down to −12 eV. A shell may have gaps between its marks, so its centre is a mean and needn't be a level. Weight in a distant band can pull a mark far out, and the centre too.", "The shares of the highest filled and the lowest empty state are means over any states that are degenerate with them. Those within 0.3 eV can differ, since a flatter band nearby can outweigh that state.", "The d shell of Er is wide enough to take in part of the neighbours' states, so its weight in the filled states can be too high.", "The remaining notes are on the crystal's structure and ground state.", "A real form can lie above another if it is made at high pressure or temperature. DFT can also misrank two forms, as r²SCAN puts rutile above anatase, and hcp Co above bcc.", "Er is calculated as trivalent, with its 4f electrons held in the core, so their moment and levels are left out. Its PAW file is pslibrary's, regenerated with an added f projector that was set by agreement with VASP.", "The gap in r²SCAN is usually too narrow, but the 4f levels that are left out, above all Pr's and Tb's, can really lie inside a wide gap, and make the real one narrower still."], "caution": "Some of these results are doubtful; see the notes after them.", "values": {"filled_shells": {"Er 5d": {"electrons_per_atom": 1.3, "centre_eV": -2.17, "lower_mark_eV": -3.0, "upper_mark_eV": -1.2}, "O 2p": {"electrons_per_atom": 5.0, "centre_eV": -1.51, "lower_mark_eV": -2.7, "upper_mark_eV": -0.4}}, "shares_within_0.3_eV_of_the_valence_band_top_percent": {"O 2p": 96, "Er 5d": 1, "the rest": 4}, "shares_within_0.3_eV_of_the_conduction_band_bottom_percent": {"O 2p": 2, "Er 5d": 1, "the rest": 97}, "shares_of_the_highest_filled_state_percent": {"O 2p": 97, "the rest": 3}, "shares_of_the_lowest_empty_state_percent": {"Er 5d": 1, "the rest": 99}}, "structure": {"origin_choice": 2, "cell": {"a": 4.384, "c": 10.214}, "sites": [["Li", "4a", 0, 0.75, 0.125], ["Er", "4b", 0, 0.25, 0.375], ["O", "8e", 0, 0.25, 0.1525]], "relaxed_in": "r²SCAN", "starting_structure": "a measured one from the Crystallography Open Database"}, "ground_state": {"method": "r²SCAN", "program": "our DFT code", "energy_above_hull_meV_per_atom": 18, "magnetic_order_without_4f_moments": "none"}, "notes_on_the_results": {"notes": ["The rest of the states lies in shells that aren't named, such as most elements' outer s, or in no orbital, as between the atoms. At the conduction-band bottom it is so large that the named shells are a poor description. Most metals' empty p shells aren't projected on, so their neighbours' counts and shares take in part of that weight.", "The remaining notes are on the crystal's structure and ground state.", "The crystal lies 18 meV per atom above another structure of this formula, one built by analogy with a form of LiDyO₂, in space group Pnma."]}, "run_times": {"this_property": ["Our DFT code, r²SCAN single point with density of states (8 atoms, 6×6×6 k-mesh, 14×14×14 k-mesh for the density of states): 8 s on 16 vCPUs (AMD EPYC)."]}}